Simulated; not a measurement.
{"formula": "Ag2Zr(SeO3)2F2", "space_group": "Cmce", "property": "lattice thermal conductivity", "of": {"temperature_K": 300}, "method": {"name": "harmonic phonons by finite displacements in r²SCAN", "program": "Our DFT code for the forces and phonopy 4.13 for the interpolation, with our own scripts for the force constants and sums", "known_error": "In our tests of r²SCAN, 11 of 136 crystals with a measured structure had an imaginary mode, and in 7 crystals whose lowest mode was at 20i to 73i cm⁻¹, VASP's lay within 9 cm⁻¹ of it."}, "notes": ["Wavevectors q are in the reciprocal axes of the conventional cell. After ≡ comes the shortest equivalent one.", "The remaining notes are on the crystal's structure and ground state.", "r²SCAN puts Cu's and Ag's filled d levels too high, so such a compound's gap is typically 0.8 to 1.5 eV too narrow, and can close."], "values": {"conductivity_W_per_m_K": null}, "structure": {"cell": {"a": 7.404, "b": 31.432, "c": 6.29}, "sites": [["Ag", "8d", 0.2204, 0, 0], ["Ag", "8e", 0.25, 0.2328, 0.25], ["Zr", "8e", 0.25, 0.1193, 0.25], ["Se", "8f", 0, 0.0756, 0.6623], ["Se", "8f", 0, 0.182, 0.8721], ["O", "8f", 0, 0.0243, 0.7364], ["O", "8f", 0, 0.2353, 0.9161], ["O", "16g", 0.183, 0.0741, 0.491], ["O", "16g", 0.1823, 0.1685, 0.0259], ["F", "8f", 0, 0.0933, 0.1215], ["F", "8f", 0, 0.1453, 0.3869]], "relaxed_in": "r²SCAN", "starting_structure": "a measured one from the Crystallography Open Database"}, "ground_state": {"method": "r²SCAN", "program": "our DFT code", "energy_above_hull_meV_per_atom": 0, "magnetic_order": "none"}, "notes_on_the_results": {"notes": ["No conductivity was calculated, since the Boltzmann equation needs every phonon to be real.", "There are imaginary modes at 2 of the 6 wavevectors that were calculated. The lowest calculated mode is 16i cm⁻¹ at the zone-boundary point q = (1, 0, 0) ≡ (0, 1, 0). It has 46% of its kinetic energy on Ag, 23% on Se, 14% on O and 12% on Zr. Ag moves furthest. So the crystal would probably distort at 0 K, unless zero-point motion prevents it. Heat can make such a structure stable, which harmonic phonons can't show."]}, "run_times": {"this_property": ["Our DFT code, r²SCAN single point, 197 runs: from 53 s (52 atoms, 64 k-points) to 9.0 min (104 atoms, 32 k-points) on 16 vCPUs, summing to 11 h.", "Our DFT code, r²SCAN DFPT permittivity and Born charges with their ground state (52 atoms, 32 k-points, further k-points of its own for the field's response): 82 s on 16 vCPUs (AMD EPYC).", "phonopy, phonon spectrum and thermal properties from given force constants (52 atoms): 19 s on 4 vCPUs (Intel Xeon).", "phonopy, phonon density of states from given force constants (52 atoms): 5 s on 4 vCPUs (Intel Xeon).", "Together these used 182 vCPU-hours."]}}